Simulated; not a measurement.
{"title": "Mg dissolved in RhSi", "series": ["Guests in RhSi, between the sites", "Guests in RhSi, on the Rh site", "Guests in RhSi, on the Si site", "Mg in silicides, between the sites", "Mg in silicides, on a metal's site", "Mg in silicides, on a non-metal's site"], "method": "Plane-wave PAW DFT in our DFT code, in a neutral periodic cell of the ideal crystal, of fixed size, at 0 K, with no zero-point energy or spin–orbit coupling. The learned potential PET-OMat-S 1.0 proposed starting structures, and gives none of the values. r²SCAN relaxed them with quicker settings: a 2×2×2 k-mesh, a smearing of 0.2 eV, coarser grids, larger cores for a host's late metals, and plane waves that fade out around 390 eV. r²SCAN's energies are single points at those structures, on a 6×6×5 mesh (interpolated from a coarser one) with that cutoff at 450 eV and a search for lower electronic and magnetic states, and are extrapolated from a smearing of 0.1 eV to none. PBEsol, RPBE and optB86b-vdW gave single points on the coarse mesh, with spin only where r²SCAN has moments and with those structures stretched to each one's own lattice, and take r²SCAN's correction for the mesh.", "definitions": "A solution energy is that of putting one guest atom in the crystal, and is positive where that costs energy. The guest comes from hexagonal close-packed Mg. A removed host atom goes to a reservoir at either of two limits. Each is where the host meets that pure element (face-centred cubic Rh; diamond-cubic Si) or, if that comes first, where the other element's vacancies cost nothing. Each method has its own limits, which are named as in r²SCAN. These are outer bounds, which ignore antisites, the host's other compounds and any that the guest would form. A relaxation volume is by how much the defect would swell the crystal at a fixed shape (which the bulk modulus also assumes), from the cell's pressure. The strain energy is roughly what that swelling would take off the solution energy, and hasn't been taken off. A route's highest saddle includes the making of any vacancy, and so is its activation energy in equilibrium, along its easiest direction. Routes and sites that aren't listed aren't compared, and may be lower.", "known_errors": "These solution energies haven't been checked against measurements. Interstitials' barriers in compounds haven't been checked against measurements. In compounds, activation energies were on average 51% off the measured ones, and 9 of 10 were too high. That misses our mark for the values. In tests, a final mesh 1.6 times as dense moved 9 solution energies by 0.03 eV on average (0.9% of their size, and 0.06 eV at most). Cells of twice the size moved 15 solution energies by 0.05 eV on average (1.4% of their size, and 0.19 eV at most). VASP in our DFT code's place moved 9 solution energies by 0.01 eV on average (0.3% of their size, and 0.03 eV at most).", "host": {"name": "RhSi", "structure": "MnP type", "space_group": "Pnma (62)", "r²SCAN lattice constants, Å": [5.545, 3.092, 6.376], "r²SCAN bulk modulus, GPa": 218, "supercell": "96 sites, at least 11.26 Å from their images", "formation energy, eV per atom": {"r²SCAN": -0.85, "PBEsol": -0.88, "RPBE": -0.79, "optB86b-vdW": -0.78}, "r²SCAN mean Bader charges, e": {"Rh": -0.81, "Si": 0.81}, "r²SCAN chemical potentials, in eV from the pure elements'": {"Rh-rich": {"Rh": 0.0, "Si": -1.69}, "Si-rich": {"Rh": -1.69, "Si": 0.0}}}, "sites": {"on the Rh site": {"solution energy, eV": {"against pure Rh": {"r²SCAN": 2.07, "PBEsol": 2.11, "RPBE": 1.94, "optB86b-vdW": 1.87}, "Rh-rich": {"r²SCAN": 2.07, "PBEsol": 2.11, "RPBE": 1.94, "optB86b-vdW": 1.87}, "Si-rich": {"r²SCAN": 0.38, "PBEsol": 0.34, "RPBE": 0.36, "optB86b-vdW": 0.3}}, "agreement": "r²SCAN, PBEsol, RPBE and optB86b-vdW put its value against pure Rh from 1.87 to 2.11 eV, a spread of 12% of r²SCAN's value.", "in r²SCAN": {"guest's nearest atoms' distances, Å": {"Si": [2.52, 2.59, 2.59, 2.63, 2.64, 2.73], "Rh": [2.76, 2.82, 2.82, 2.82, 3.09, 3.09]}, "guest's Bader charge, e": 1.62, "guest's Bader volume, Å³": 5.0, "guest's moment, μB": 0.0, "relaxation volume, Å³": 5.8, "those distances in the perfect crystal, Å": {"Si": [2.41, 2.41, 2.42, 2.47, 2.51, 2.51], "Rh": [2.84, 2.84, 3.01, 3.01, 3.09, 3.09]}, "guest's distance from the site, Å": 0.18, "largest move of a host atom, Å": 0.21, "strain energy of the fixed cell, eV": 0.02, "atoms around the guest (x y z from it, Å)": "Si -1.92 0.00 -1.64; Si 1.82 -1.66 -0.80; Si 1.82 1.66 -0.80; Si -1.09 -1.61 1.78; Si -1.09 1.61 1.78; Si 1.02 0.00 2.53; Rh 2.66 0.00 0.74; Rh -2.71 0.00 0.78; Rh -0.04 1.53 -2.37; Rh -0.04 -1.53 -2.37; Rh -0.01 -3.09 0.19; Rh -0.01 3.09 0.19"}}, "on the Si site": {"solution energy, eV": {"against pure Si": {"r²SCAN": 1.45, "PBEsol": 1.61, "RPBE": 1.37, "optB86b-vdW": 1.35}, "Rh-rich": {"r²SCAN": -0.25, "PBEsol": -0.16, "RPBE": -0.21, "optB86b-vdW": -0.22}, "Si-rich": {"r²SCAN": 1.45, "PBEsol": 1.61, "RPBE": 1.37, "optB86b-vdW": 1.35}}, "agreement": "r²SCAN, PBEsol, RPBE and optB86b-vdW put its value against pure Si from 1.35 to 1.61 eV, a spread of 18% of r²SCAN's value.", "in r²SCAN": {"guest's nearest atoms' distances, Å": {"Rh": [2.51, 2.55, 2.55, 2.58, 2.58, 2.6], "Si": [2.71, 2.71, 3.05, 3.05]}, "guest's Bader charge, e": 1.58, "guest's Bader volume, Å³": 5.0, "guest's moment, μB": 0.0, "relaxation volume, Å³": 4.2, "those distances in the perfect crystal, Å": {"Rh": [2.41, 2.41, 2.42, 2.47, 2.51, 2.51], "Si": [2.66, 2.66, 3.09, 3.09]}, "guest's distance from the site, Å": 0.07, "largest move of a host atom, Å": 0.15, "strain energy of the fixed cell, eV": 0.01, "atoms around the guest (x y z from it, Å)": "Rh 1.79 0.00 -1.76; Rh -1.16 1.62 1.59; Rh -1.16 -1.62 1.59; Rh 1.71 1.68 0.95; Rh 1.71 -1.68 0.96; Rh -1.11 0.00 -2.35; Si -2.13 1.51 -0.72; Si -2.13 -1.51 -0.72; Si -0.07 3.05 -0.01; Si -0.07 -3.05 -0.01"}}, "added, as an interstitial": {"solution energy, eV": {"r²SCAN": 2.81, "PBEsol": 3.02, "RPBE": 2.72, "optB86b-vdW": 2.75}, "agreement": "r²SCAN, PBEsol, RPBE and optB86b-vdW put it from 2.72 to 3.02 eV, a spread of 11% of r²SCAN's value.", "in r²SCAN": {"form": "The guest is on a site of Si, 0.25 Å from its centre. An atom of Si (2.4 Å from the guest) lies off the sites, 2.29 Å from an atom of Si.", "guest's nearest atoms' distances, Å": {"Si": [2.4, 2.63, 2.63], "Rh": [2.42, 2.44, 2.73, 2.73, 2.75, 2.75]}, "guest's Bader charge, e": 1.59, "guest's Bader volume, Å³": 4.9, "guest's moment, μB": 0.0, "relaxation volume, Å³": 18.4, "atoms around the guest (x y z from it, Å)": "Si 0.41 0.00 2.36; Rh -1.07 0.00 -2.17; Rh 1.89 0.00 -1.54; Si -2.08 1.53 -0.48; Si -2.08 -1.53 -0.48; Rh 1.75 1.66 1.27; Rh 1.75 -1.66 1.27; Rh -1.04 1.75 1.84; Rh -1.04 -1.76 1.84; Si 0.02 3.12 0.23; Si 0.02 -3.12 0.23; Si 0.72 1.50 -2.99; Si 0.72 -1.50 -2.99", "strain energy of the fixed cell, eV": 0.18}}}, "compared": {"Rh-rich": {"lowest of these sites": {"r²SCAN": "Si site", "PBEsol": "Si site", "RPBE": "Si site", "optB86b-vdW": "Si site"}, "each route's highest saddle over the guest on its lowest site, eV": {"as an interstitial": {"r²SCAN": 3.74, "PBEsol": 3.84, "RPBE": 3.57, "optB86b-vdW": 3.53}, "by Si vacancies": {"r²SCAN": 2.14, "PBEsol": 2.32, "RPBE": 1.93, "optB86b-vdW": 2.24}}, "lowest of these routes": {"r²SCAN": "by Si vacancies", "PBEsol": "by Si vacancies", "RPBE": "by Si vacancies", "optB86b-vdW": "by Si vacancies"}}, "Si-rich": {"lowest of these sites": {"r²SCAN": "Rh site", "PBEsol": "Rh site", "RPBE": "Rh site", "optB86b-vdW": "Rh site"}, "each route's highest saddle over the guest on its lowest site, eV": {"as an interstitial": {"r²SCAN": 3.11, "PBEsol": 3.35, "RPBE": 3.01, "optB86b-vdW": 3.01}, "by Si vacancies": {"r²SCAN": 4.89, "PBEsol": 5.36, "RPBE": 4.52, "optB86b-vdW": 4.86}}, "lowest of these routes": {"r²SCAN": "as an interstitial", "PBEsol": "as an interstitial", "RPBE": "as an interstitial", "optB86b-vdW": "as an interstitial"}}}, "run_times": ["r²SCAN relaxation of the perfect supercell, in our DFT code (96 atoms): 36 s on 16 vCPUs (AMD EPYC).", "r²SCAN single points at the full cutoff, on the fine mesh with a search for lower electronic states, and on the coarse mesh, in our DFT code, 9 runs (96 to 97 atoms): 27 to 65 s each on one H100.", "single points in PBEsol, RPBE, optB86b-vdW, in our DFT code, 4 runs (96 to 97 atoms): 8 to 27 s each on one H100.", "relaxations of a reference crystal or molecule in each functional, in our DFT code, 8 runs (1 to 8 atoms): 6 to 69 s each on 8 vCPUs (AMD EPYC).", "a search for single sites' forms with the learned potential PET-OMat-S 1.0, which only proposes structures, 2 runs (96 atoms): 35 to 40 s each on 4 vCPUs (AMD EPYC).", "r²SCAN relaxations of one site, in our DFT code, 2 runs (96 atoms): 58 to 66 s each on 8 vCPUs (AMD EPYC 9755).", "a search for forms and paths with the learned potential PET-OMat-S 1.0, which only proposes structures (97 atoms): 516 s on 8 vCPUs (Intel Xeon).", "a stretch of the search for the lowest path, which is many r²SCAN relaxations and elastic bands, in our DFT code (97 atoms): 157 s on one H100."]}